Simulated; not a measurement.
{"formula": "Li4Cr3Ti5O16", "space_group": "Cm", "property": "Bader charges", "method": {"name": "r²SCAN+U (U = 1 eV on Cr and 1.4 eV on Ti), with Bader's analysis of the density", "program": "our DFT code", "known_error": "In our tests on over 100 crystals, our DFT code's and VASP's mean charges of an element differed by 0.01 e in the median, and by about 0.3 e at most, in perchlorates, where our DFT code's match a calculation with all the electrons."}, "notes": ["Sites are numbered by element in the order of the structure's list, and are given only where an element's atoms differ by 0.05 e or more.", "A Bader charge is not an oxidation state: in a salt it's usually smaller, and in an alloy it also counts how the atoms share the space.", "Our own script averages the atoms' charges, and gives any maximum of the density on a bond between two like atoms of a non-metal or metalloid to those atoms.", "The remaining notes are on the crystal's structure and ground state.", "In our tests on oxides, the gap in r²SCAN with a U missed measured ones by 0.5 eV on average, and was about as often too wide as too narrow.", "r²SCAN+U can choose the wrong magnetic order, or give one to a crystal that really has none."], "values": {"mean_charges_e": {"Li": 0.89, "Cr": 1.85, "Ti": 2.32, "O": -1.29}, "charges_of_unlike_sites_e": {"Ti1": 2.4, "Ti2": 2.4, "Ti3": 2.36, "Ti4": 2.21, "O1": -1.32, "O2": -1.29, "O3": -1.3, "O4": -1.31, "O5": -1.27, "O6": -1.27, "O7": -1.33, "O8": -1.29, "O9": -1.31, "O10": -1.27, "O11": -1.28, "O12": -1.31}, "mean_basin_volumes_Å3": {"Li": 2.9, "Cr": 7.7, "Ti": 7.1, "O": 13.1}}, "structure": {"cell": {"a": 10.144, "b": 5.839, "c": 9.449, "beta": 90.35}, "sites": [["Li", "2a", 0, 0, 0], ["Li", "2a", -0.0011, 0, 0.4991], ["Li", "2a", 0.3331, 0, 0.4006], ["Li", "2a", 0.666, 0, 0.9052], ["Cr", "2a", 0.1671, 0, 0.7181], ["Cr", "4b", 0.0833, 0.2569, 0.2187], ["Ti", "2a", 0.3284, 0, 0.0007], ["Ti", "2a", 0.6624, 0, 0.498], ["Ti", "2a", 0.8267, 0, 0.2257], ["Ti", "4b", 0.4124, 0.2374, 0.7225], ["O", "2a", -0.0009, 0, 0.8136], ["O", "2a", 0.1648, 0, 0.1014], ["O", "2a", 0.3281, 0, 0.6055], ["O", "2a", 0.4793, 0, 0.855], ["O", "2a", 0.5201, 0, 0.3471], ["O", "2a", 0.6696, 0, 0.1098], ["O", "2a", 0.8293, 0, 0.6003], ["O", "2a", 0.9977, 0, 0.3137], ["O", "4b", 0.0798, 0.2521, 0.6015], ["O", "4b", 0.2404, 0.2802, 0.3459], ["O", "4b", 0.2588, 0.2197, 0.846], ["O", "4b", 0.4128, 0.2508, 0.1031]], "relaxed_in": "r²SCAN+U (U = 1 eV on Cr and 1.4 eV on Ti)", "starting_structure": "a calculated one from the Materials Project"}, "ground_state": {"method": "r²SCAN+U", "program": "our DFT code", "energy_above_hull_meV_per_atom": 14, "magnetic_order": "ferrimagnetic"}, "run_times": {"this_property": ["Our DFT code, r²SCAN+U single point with Bader charges (56 atoms, 64 k-points, spin-polarised): 2.3 min on 16 vCPUs (AMD EPYC)."]}}